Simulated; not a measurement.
{"formula": "Na2TaNbTe4", "space_group": "P-6m2", "property": "spin–orbit splittings at the band edges", "method": {"name": "r²SCAN with spin–orbit coupling", "program": "dft", "known_error": "In our tests on 11 semiconductors with no atom heavier than tellurium, r²SCAN's split-off energies were typically 5% under the measured ones (in Carrier and Wei, arXiv:cond-mat/0403409), while its gaps are usually too narrow, and its spin splittings have had only one test against measurement (Sakano et al., arXiv:1205.3005)."}, "notes": ["The bands, and so the gap, were made self-consistent with spin–orbit coupling, with no atom moved.", "Coordinates of k are in the reciprocal axes of the conventional cell.", "The remaining notes are on the crystal's structure and ground state.", "Without spin–orbit coupling, a narrow gap in r²SCAN+rVV10 of a compound of Sb, Te, Hg or Tl can be too wide as well as too narrow.", "With spin–orbit coupling a gap in r²SCAN+rVV10 is usually too narrow, so it needn't be nearer the real one than the gap without."], "values": {"r²SCAN_gap_without_the_coupling_eV": 0.59, "r²SCAN_gap_with_the_coupling_eV": 0.38, "valence_top_at": "H", "conduction_bottom_at": "near k = (0.18, 0.18, 0)", "valence_spin_splitting_meV": 300, "conduction_spin_splitting_meV": 25}, "structure": {"cell": {"a": 3.789, "c": 16.037}, "sites": [["Na", "2g", 0, 0, 0.2497], ["Ta", "1a", 0, 0, 0], ["Nb", "1b", 0, 0, 0.5], ["Te", "2h", "1/3", "2/3", 0.1094], ["Te", "2i", "2/3", "1/3", 0.3899]], "relaxed_in": "r²SCAN+rVV10", "starting_structure": "a calculated one from the Open Quantum Materials Database"}, "ground_state": {"method": "r²SCAN+rVV10", "program": "dft", "energy_above_hull_meV_per_atom": 26, "magnetic_order": "none"}, "notes_on_the_results": {"notes": ["Without the coupling, neither edge is a threefold level that lies clear of the other bands, so no split-off energy is given.", "Spins at the valence edge: the band's two branches lie 303 meV apart, with their spins along [0 0 1]. The edge is a valley away from the k-points at which time reversal makes them meet, so it has no linear coefficient.", "Spins at the conduction edge: the band's two branches lie 25 meV apart, with their spins along [0 0 1]. The edge is a valley away from the k-points at which time reversal makes them meet, so it has no linear coefficient."]}, "run_times": {"this_property": ["r²SCAN single point, 2 runs (8 atoms): 11 s (72 k-points) and 20 s (300 k-points) on 4 vCPUs (Intel Xeon).", "r²SCAN single point with band energies, 3 runs (8 atoms, 128 k-points): from 18 s (bands at 17 k-points) to 33 s (bands at 79 k-points) on 4 vCPUs (Intel Xeon), summing to 69 s.", "r²SCAN+SOC single point with band energies (8 atoms, 98 k-points, with a search for the band edges over many further k-points): 32 s on 16 vCPUs (Intel Xeon).", "Together these used 15 vCPU-minutes."]}}